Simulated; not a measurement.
{"formula": "TaAu", "space_group": "P4/nmm", "property": "electric field gradients and quadrupole couplings", "method": {"name": "r²SCAN", "program": "dft", "known_error": "These runs use's own PAW data, which differ from the ground state's."}, "notes": ["The gradients are for atoms at rest. Vzz is the tensor's principal value of largest size. A coupling is the size of eQVzz/h, for the isotope's tabulated quadrupole moment Q (Stone, IAEA, INDC(NDS)-0833, 2021).", "Spin–orbit coupling is left out, which can move the gradients at and beside Ta and Au. In our tests it moved some heavy elements' by next to nothing, and Bi's in Bi₂Se₃ by over half."], "caution": "Some of these results are doubtful; see the notes after them.", "structure": {"origin_choice": 2, "cell": {"a": 2.871, "c": 8.545}, "sites": [["Ta", "2c", 0.25, 0.25, 0.1299], ["Au", "2c", 0.25, 0.25, 0.63]], "relaxed_in": "r²SCAN", "starting_structure": "a calculated one from the Alexandria database"}, "values": {"sites": {"Ta": {"Vzz_1e21_V_per_m2": 3.11, "asymmetry": 0.0, "isotope": "181Ta", "quadrupole_coupling_size_MHz": 238, "highest_NQR_line_MHz": 51.0}, "Au": {"Vzz_1e21_V_per_m2": -4.71, "asymmetry": 0.0, "Vzz_axis": "along c", "isotope": "197Au", "quadrupole_coupling_size_MHz": 62.3, "highest_NQR_line_MHz": 31.1}}}, "ground_state": {"method": "r²SCAN", "program": "dft", "energy_above_hull_meV_per_atom": 36, "magnetic_order": "none"}, "notes_on_the_results": {"notes": ["At Au, a coarser mesh of k-points changes the gradient by 15%.", "By Löwdin's projections in the DFT code, Au's d orbitals hold 9.63 electrons, and dxy + dx²−y² − (dxz + dyz)/2 − dz² is +0.03, with z along the axis of Vzz. These counts move charge from anions to cations, so they compare only between sites with like neighbours, and to about 0.03 electron. A positive imbalance makes Vzz more positive, but uneven p orbitals, which aren't counted, often outweigh it.", "The gradient at Au is less sure than the known error says. Those of linear gold(I) were 11 to 38% too small, and those of square-planar gold(III) up to 1.9 mm/s off, most of all where the measured one is near zero.", "At Ta, a coarser mesh of k-points may change the gradient by up to a quarter, or by 0.04 × 10²¹ V/m² where it is small."]}, "run_times": {"this_property": ["r²SCAN single point with electric field gradients (4 atoms, 14,112 k-points): 2.9 min on 4 vCPUs (Intel Xeon).", "r²SCAN single point with electric field gradients on a coarser k-mesh as a check (4 atoms, 5,488 k-points): 1.7 min on 4 vCPUs (Intel Xeon).", "r²SCAN single point (4 atoms, 2,890 k-points): 17 s on 4 vCPUs (Intel Xeon).", "Together these used 20 vCPU-minutes."]}}